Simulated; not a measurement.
{"material": "amorphous Ta₈₉Si₁₁ oxide", "family": "optical oxide films and glasses", "design": {"base": "Ta", "second": "Si", "second_percent": 11, "third": null, "third_percent": 0, "fourth": null, "fourth_percent": 0}, "nominal_atomic_percent": {"O": 70.97, "Si": 3.19, "Ta": 25.83}, "method": "One cell of this glass, which learned potentials quenched from the melt and DFT then relaxed. One cell's values scatter about the glass's. Springs kept the hot anions from pairing. So fast a quench leaves more disorder than a real glass has, and the composition may really crystallise or unmix. VASP then calculated the cells in r²SCAN+rVV10 at one k-point, without spin. A cell counts as relaxed if no force is over 0.15 eV/Å. A learned potential proposes how the ions follow a strain or a field, and directions in which it slides are pinned. That can leave one cell's modulus a fifth too high. The moduli are Voigt's averages, an upper bound. Neighbours are counted within 1.32 times the cation's usual distance to its three nearest anions, and their means are over the cations. The mean bond length averages each kind of bond's median. The formation energy is from the elements' crystals and molecules, whose runs had their own cutoff and k-meshes, with no correction. The electrons' responses are plain r²SCAN's. The spectrum is of independent electrons on a finer mesh, with the empty bands raised by HSE06's shift. Tauc's line is fitted where α is 30,000 to 200,000 per cm, and no gap is given where it ends well below the cells' lowest transitions. The index is at 633 nm, from ε∞ in a finite field, with that spectrum's dispersion.", "check_against_measurements": {"summary": "Against measurements on dense films and bulk glasses of oxides and oxynitrides, this method's mean error, and its root-mean-square error in a change, were: density 1% low and 5% (45 cases); Young's modulus 18% low and 21% (29 cases); index 1% high and 3% (34 cases); dielectric constant κ 3% low and 37% (76 cases); Tauc gap 13% low and 23% (31 cases, and 1 with no value). Over amorphous materials of all sorts, they were 1% high and 2% for 50 bond lengths, and 1% high and 13% for 53 coordination numbers. No formation energy or thermal conductivity was compared.", "properties": {"density": {"bar": "met", "least_change_taken_as_resolved": "12%"}, "Young's modulus": {"bar": "missed, with an error in a change of 21% (23% among films), against a bar of 11% and 64% for predicting no change", "least_change_taken_as_resolved": "26%"}, "refractive index": {"bar": "missed, with an error in a change of 4.1% among films, against a bar of 3.5% and 19% for predicting no change", "least_change_taken_as_resolved": "7%"}, "dielectric constant κ": {"bar": "missed, with an error in a change of 37% (45% among films), against a bar of 15% and 90% for predicting no change", "least_change_taken_as_resolved": "57%"}, "Tauc gap": {"bar": "missed, with an error in a change of 23%, against a bar of 9% and 39% for predicting no change", "least_change_taken_as_resolved": "26%"}, "mean bond length": {"bar": "missed, with an error in a change of 2.7% among films, against a bar of 2% and 22% for predicting no change", "least_change_taken_as_resolved": "4%"}, "mean coordination number": {"bar": "missed, with an error in a change of 13% (15% among films), against a bar of 10% and 69% for predicting no change", "least_change_taken_as_resolved": "17%"}}}, "atoms_in_the_cell": {"O": 71, "Si": 3, "Ta": 26}, "density_g_per_cm3": 6.689, "youngs_modulus_gpa": 90.404, "mean_coordination": 5.483, "mean_bond_length_angstrom": 1.925, "formation_energy_ev_per_atom": -2.991, "bulk_modulus_gpa": 69.226, "shear_modulus_gpa": 35.249, "failures": [], "structure_from_the_learned_potential": {"cubic_cell_side_angstrom": 11.38, "positions_angstrom": {"O": [[10.058, 8.429, 3.835], [7.42, 8.143, 3.291], [8.619, 6.159, 10.177], [7.703, 9.146, 9.256], [10.933, 6.867, 11.33], [10.175, 5.285, 7.918], [5.659, 6.412, 9.267], [0.351, 3.751, 6.531], [3.444, 9.261, 2.321], [3.457, 6.898, 8.089], [11.374, 11.193, 2.348], [8.36, 9.163, 5.502], [6.236, 9.609, 1.647], [8.403, 2.786, 5.455], [2.678, 0.2, 3.057], [9.733, 10.534, 7.976], [1.137, 11.101, 8.502], [0.457, 2.229, 9.927], [11.298, 10.158, 5.666], [1.395, 8.95, 0.582], [8.736, 10.854, 3.4], [7.29, 4.387, 7.23], [7.008, 0.753, 5.622], [5.26, 1.935, 2.313], [10.643, 1.759, 7.552], [10.236, 0.82, 4.867], [5.593, 6.798, 6.524], [6.901, 2.269, 11.045], [2.966, 5.581, 5.765], [10.378, 8.007, 6.642], [4.391, 0.77, 4.913], [11.022, 10.832, 10.584], [6.172, 5.122, 4.572], [8.443, 0.381, 10.188], [0.482, 6.188, 4.983], [5.242, 2.823, 6.3], [2.936, 2.886, 4.847], [1.044, 7.023, 9.373], [1.722, 6.312, 1.518], [2.966, 2.896, 7.788], [0.846, 3.946, 3.626], [3.342, 4.993, 2.908], [1.696, 0.891, 6.228], [7.895, 7.187, 7.584], [5.647, 9.97, 4.343], [7.916, 2.05, 2.787], [6.894, 10.014, 7.153], [4.302, 9.166, 6.453], [10.564, 4.694, 10.27], [6.975, 1.727, 8.441], [5.504, 7.105, 1.997], [9.941, 8.328, 9.19], [8.917, 9.38, 0.436], [8.391, 3.943, 0.975], [2.934, 1.56, 10.029], [0.904, 9.222, 3.582], [2.525, 2.664, 2.128], [4.461, 7.327, 4.247], [1.951, 8.158, 6.049], [1.123, 4.353, 8.807], [1.998, 4.051, 0.048], [9.08, 2.866, 9.341], [3.895, 4.655, 9.599], [8.508, 6.547, 5.031], [4.472, 0.391, 7.383], [5.922, 4.47, 1.884], [8.717, 6.685, 1.47], [11.082, 4.589, 1.553], [6.67, 7.756, 11.218], [1.89, 0.035, 0.536], [3.353, 6.996, 10.704]], "Si": [[7.904, 1.864, 9.788], [4.05, 6.256, 9.443], [8.574, 8.026, 4.386]], "Ta": [[7.079, 5.854, 6.095], [0.276, 8.011, 5.274], [10.555, 10.492, 3.828], [3.681, 7.303, 6.265], [9.675, 5.246, 0.565], [1.644, 4.389, 1.899], [3.646, 1.751, 3.324], [1.447, 4.472, 5.289], [7.649, 8.282, 1.306], [6.814, 2.887, 1.468], [1.519, 7.252, 11.317], [10.777, 3.537, 8.487], [5.435, 10.605, 6.164], [10.636, 6.534, 9.317], [7.288, 7.258, 9.508], [8.671, 9.045, 7.371], [2.48, 3.41, 9.675], [0.126, 0.223, 6.986], [1.756, 10.227, 2.063], [9.403, 10.149, 10.117], [8.4, 1.178, 4.38], [5.121, 8.844, 2.964], [1.287, 0.592, 10.224], [3.464, 1.726, 6.466], [6.955, 2.535, 6.748], [5.019, 5.694, 3.13]]}}, "structure_relaxed_by_dft": {"cubic_cell_side_angstrom": 11.373, "positions_angstrom": {"O": [[10.055, 8.42, 3.811], [7.411, 8.153, 3.298], [8.621, 6.181, 10.193], [7.707, 9.154, 9.233], [10.937, 6.852, 11.335], [10.143, 5.298, 7.913], [5.663, 6.395, 9.278], [0.314, 3.752, 6.533], [3.437, 9.237, 2.299], [3.463, 6.898, 8.093], [0.025, 11.219, 2.377], [8.384, 9.189, 5.481], [6.234, 9.618, 1.649], [8.389, 2.797, 5.45], [2.698, 0.182, 3.057], [9.738, 10.54, 7.957], [1.134, 11.097, 8.481], [0.464, 2.236, 9.927], [11.324, 10.13, 5.65], [1.383, 8.935, 0.582], [8.74, 10.872, 3.383], [7.287, 4.375, 7.255], [6.995, 0.755, 5.62], [5.249, 1.944, 2.308], [10.632, 1.764, 7.56], [10.217, 0.781, 4.937], [5.603, 6.785, 6.523], [6.89, 2.254, 11.029], [2.96, 5.565, 5.767], [10.373, 8.011, 6.628], [4.391, 0.77, 4.913], [11.026, 10.831, 10.585], [6.192, 5.114, 4.577], [8.446, 0.38, 10.168], [0.484, 6.171, 4.981], [5.216, 2.844, 6.293], [2.92, 2.88, 4.837], [1.052, 7.008, 9.378], [1.726, 6.318, 1.575], [2.936, 2.904, 7.78], [0.842, 3.932, 3.631], [3.368, 4.95, 2.911], [1.685, 0.902, 6.21], [7.907, 7.184, 7.577], [5.629, 9.958, 4.342], [7.908, 2.064, 2.788], [6.887, 9.99, 7.125], [4.299, 9.152, 6.455], [10.55, 4.685, 10.26], [6.951, 1.71, 8.429], [5.536, 7.097, 1.994], [9.944, 8.343, 9.187], [8.918, 9.379, 0.445], [8.387, 3.929, 0.958], [2.941, 1.561, 10.025], [0.906, 9.201, 3.568], [2.494, 2.642, 2.114], [4.465, 7.316, 4.249], [1.964, 8.133, 6.019], [1.111, 4.363, 8.792], [1.993, 4.096, 0.042], [9.054, 2.869, 9.33], [3.885, 4.647, 9.589], [8.513, 6.549, 5.028], [4.442, 0.39, 7.388], [5.934, 4.47, 1.875], [8.704, 6.679, 1.478], [11.072, 4.581, 1.551], [6.664, 7.791, 11.196], [1.91, 0.027, 0.527], [3.365, 6.983, 10.721]], "Si": [[7.884, 1.855, 9.769], [4.05, 6.249, 9.45], [8.573, 8.028, 4.383]], "Ta": [[7.102, 5.846, 6.115], [0.283, 8.003, 5.248], [10.552, 10.483, 3.832], [3.691, 7.287, 6.264], [9.658, 5.243, 0.566], [1.639, 4.386, 1.902], [3.635, 1.755, 3.315], [1.441, 4.46, 5.296], [7.639, 8.288, 1.312], [6.806, 2.876, 1.459], [1.527, 7.227, 11.334], [10.756, 3.544, 8.475], [5.414, 10.604, 6.156], [10.63, 6.534, 9.319], [7.284, 7.263, 9.5], [8.676, 9.049, 7.357], [2.46, 3.404, 9.663], [0.109, 0.227, 6.961], [1.758, 10.221, 2.05], [9.407, 10.14, 10.116], [8.39, 1.187, 4.387], [5.113, 8.828, 2.955], [1.295, 0.586, 10.203], [3.454, 1.735, 6.457], [6.933, 2.535, 6.744], [5.042, 5.682, 3.139]]}}, "run_times": ["melt and quench on the learned potential PET-MAD-S 1.6, 5 runs (100 atoms): 4,510 to 5,148 s each on 4 vCPUs (AMD EPYC, Intel Xeon).", "r²SCAN+rVV10 relaxation in VASP, 6 runs (100 to 103 atoms): 278 to 1,186 s each on 16 vCPUs (AMD EPYC, Intel Xeon).", "r²SCAN response to a field in VASP, 4 runs (100 to 103 atoms): 1,064 to 2,287 s each on 16 vCPUs (AMD EPYC, Intel Xeon).", "r²SCAN response to a field in VASP (again, by damped steps, as the Born charges had missed their sum rule), 3 runs (100 atoms): 3,144 to 5,110 s each on 16 vCPUs (AMD EPYC).", "r²SCAN+rVV10 force constants in VASP, 4 runs (100 to 103 atoms): 480 to 1,070 s each on 16 vCPUs (AMD EPYC, Intel Xeon).", "r²SCAN+rVV10 elastic constants in VASP, 6 runs (100 to 103 atoms): 805 to 1,182 s each on 16 vCPUs (AMD EPYC, Intel Xeon).", "HSE06 levels in VASP, 4 runs (100 to 103 atoms): 197 to 302 s each on 16 vCPUs (AMD EPYC, Intel Xeon).", "r²SCAN optical spectrum in VASP, 4 runs (100 to 103 atoms): 574 to 918 s each on 16 vCPUs (AMD EPYC, Intel Xeon).", "melt and quench on the learned potential PET-MAD-S 1.6 (with VASP's single points, to correct its pressure) (103 atoms): 8,124 s on 4 vCPUs (AMD EPYC)."]}